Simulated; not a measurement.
{"material": "amorphous Hf₄₀La₃₆Zr₂₄ oxynitride with 25% N", "nominal_atomic_percent": {"Hf": 15.28, "La": 13.75, "N": 15.45, "O": 46.35, "Zr": 9.17}, "how_its_cells_were_made": "The learned potential PET-MAD-S 1.6 cooled 6 melts of about 100 atoms (starting temperature 4400 to 4500 K) at 98 to 290 K/ps, with its pressure corrected to DFT's, to 45% of their starting temperature, and then to 300 K in a few ps. VASP, in r²SCAN+rVV10 without spin, then relaxed each glass's atoms and volume at 0 K. Springs kept the hot anions from pairing. So fast a quench leaves more disorder than a real glass has, and the composition may really crystallise or unmix.", "cell": "Number 6 of 6. One cell's values scatter about the glass's.", "atoms_in_the_cell": {"Hf": 16, "La": 14, "N": 16, "O": 47, "Zr": 9}, "structure": {"method": "A learned potential's quench, last relaxed in r²SCAN+rVV10 by our DFT code.", "cubic_cell_side_angstrom": 11.436, "positions_angstrom": {"Hf": [[5.71, 2.41, 0.58], [1.01, 8.49, 5.91], [7.55, 5.76, 10.82], [0.12, 2.6, 7.86], [10.21, 3.65, 10.72], [4.84, 4.42, 9.53], [6.92, 7.18, 7.56], [11.23, 0.51, 11.43], [3.0, 3.38, 7.09], [0.36, 10.18, 3.21], [8.5, 0.95, 9.88], [3.74, 9.71, 8.42], [1.85, 9.44, 11.05], [6.68, 10.41, 7.26], [0.4, 1.69, 4.84], [9.65, 9.43, 0.95]], "La": [[2.04, 4.08, 1.45], [1.57, 5.85, 9.6], [6.22, 10.96, 3.5], [10.02, 5.43, 7.46], [3.06, 0.6, 2.23], [0.93, 5.05, 4.91], [7.55, 5.38, 4.47], [5.07, 3.35, 3.98], [9.78, 8.59, 9.21], [8.68, 1.7, 6.1], [9.11, 2.59, 2.44], [8.9, 8.72, 5.16], [6.05, 10.15, 11.35], [4.36, 7.83, 4.08]], "N": [[2.34, 10.01, 6.77], [1.57, 0.16, 4.05], [9.78, 3.32, 8.75], [2.43, 10.91, 9.48], [9.12, 4.92, 0.45], [1.91, 7.47, 0.08], [11.23, 9.83, 10.88], [1.53, 1.43, 0.53], [0.19, 1.09, 9.43], [10.85, 8.34, 2.17], [1.92, 1.61, 6.56], [9.63, 1.85, 0.05], [6.4, 4.06, 10.81], [7.47, 0.8, 8.06], [4.88, 3.02, 7.86], [8.0, 8.94, 7.54]], "O": [[0.59, 4.28, 11.15], [9.55, 4.69, 3.28], [0.93, 4.55, 7.27], [4.28, 2.15, 10.38], [7.52, 10.96, 5.5], [8.61, 7.12, 3.23], [10.01, 1.23, 4.12], [10.51, 11.09, 1.84], [10.96, 6.63, 9.09], [8.72, 7.58, 0.53], [8.59, 10.53, 10.54], [6.85, 2.45, 2.2], [8.32, 6.55, 6.25], [5.54, 10.55, 9.15], [0.51, 5.77, 2.42], [6.71, 1.16, 10.64], [6.67, 8.68, 4.04], [8.21, 6.47, 9.04], [3.23, 4.22, 5.29], [4.01, 8.97, 10.74], [4.22, 10.17, 4.28], [6.2, 7.03, 0.19], [5.25, 8.61, 7.32], [1.07, 3.05, 3.51], [6.02, 6.15, 2.96], [4.42, 1.3, 4.26], [10.74, 3.27, 5.9], [2.87, 7.87, 8.56], [3.65, 5.29, 11.0], [5.59, 6.16, 8.81], [3.22, 6.54, 2.27], [1.87, 9.9, 1.57], [5.6, 6.39, 6.01], [3.32, 5.16, 8.16], [2.58, 7.06, 5.8], [5.21, 0.35, 1.3], [1.96, 3.1, 8.95], [10.98, 9.68, 4.94], [11.3, 9.29, 7.59], [7.33, 3.09, 4.85], [4.72, 0.06, 7.1], [5.05, 8.62, 1.82], [4.11, 2.95, 1.79], [10.88, 0.83, 6.83], [11.14, 6.94, 5.79], [7.73, 9.79, 1.77], [1.67, 8.58, 3.9]], "Zr": [[9.93, 6.2, 1.95], [2.28, 1.48, 10.09], [4.08, 7.18, 0.46], [3.19, 0.07, 5.57], [0.81, 11.04, 7.88], [6.98, 7.76, 2.1], [3.96, 6.76, 7.23], [1.37, 7.58, 2.08], [5.51, 1.31, 8.71]]}}, "density": {"method": "The volume that VASP's r²SCAN+rVV10 gave after the learned potential's quench.", "known_error": "It was 4% from the measured density (root mean square) in 45 oxide glasses and dense films.", "g_per_cm3": 7.33}, "thermal_conductivity": {"method": "Calculated by the harmonic theory of Allen and Feldman, in r²SCAN+rVV10 without spin, by our plane-wave PAW DFT code. That relaxed the cell's atoms again at its volume, to 0.003 eV/Å, and found its force constants by perturbation theory, at 500 eV and Γ. They were interpolated to 4×4×4 wavevectors, with the long-ranged forces of the Born charges. A mode's diffusivity sums its couplings to the others by the heat flux, and we gave that sum's delta function a Gaussian's standard deviation of 0.97 meV, which is four spacings of the lower half of the modes. The modes have Bose–Einstein statistics, and the structure is frozen at every temperature. Anharmonicity, the long free paths of sound waves, any electrons' heat and a film's interfaces are left out.", "known_error": "It usually reads low, and it failed its check on films. For about 55 bulk oxide glasses at room temperature, it gave a median 0.8 of the measured value, and 0.65 to 1.1 for eight in ten. About a quarter of those were measured as diffusivities, which we multiplied by our own heat capacities. For 19 oxide and nitride films the median was 0.8 too, but that range was 0.5 to 1.6, and it predicted the changes between one laboratory's films no better than assuming none. In–Zn and In–Ga–Zn oxides read 0.45 to 0.75, and no oxide of Hf or Zr could be checked. Other temperatures are nearly unchecked, and the cold values can be much lower still, as Si₃N₄'s was at 100 K.", "at_300_k_w_per_m_k": 0.746, "along_x_y_and_z_at_300_k_w_per_m_k": [0.773, 0.727, 0.74], "by_temperature_w_per_m_k": {"100 K": 0.395, "150 K": 0.528, "200 K": 0.627, "250 K": 0.697, "300 K": 0.746, "400 K": 0.807, "500 K": 0.84, "600 K": 0.86}}, "dielectric_response": {"method": "Perturbation theory in r²SCAN+rVV10 by our DFT code, on a shifted 2×2×2 mesh, with the ions' part from the harmonic modes at Γ. One soft mode can dominate that part in a cell.", "known_error": "These weren't themselves checked against measurements. In 356 oxide cells both constants were a median 2% above those of a method in VASP, whose static constant erred by about 25% against measured oxides. That one was 1.6 to 1.8 times too high for five of nine films with much La or Zr, and only 0.4 to 0.6 of the four highest measured constants, those of Nb₂O₅, SrTa₂O₆, LaLuO₃ and a bismuth borate.", "electronic_dielectric_constant": 5.0, "static_dielectric_constant": 23.5, "mean_born_charges_e": {"Hf": 4.59, "La": 4.29, "N": -3.2, "O": -2.66, "Zr": 4.74}}, "notes_on_the_results": {"remarks": ["1 of the 6 melts showed Bragg peaks at first, and ended amorphous only when cooled again, faster."]}, "run_times": ["r²SCAN+rVV10 relaxation, perturbation theory with a field and Allen–Feldman sums in our DFT code (102 atoms): 800 s on 16 vCPUs (AMD EPYC)."]}